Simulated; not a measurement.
{"formula": "Ba2Sn6Bi", "space_group": "P-3m1", "property": "Bader charges", "method": {"name": "r²SCAN, with Bader's analysis of the density", "program": "our DFT code", "known_error": "In our tests on over 100 crystals, our DFT code's and VASP's mean charges of an element differed by 0.01 e in the median, and by about 0.3 e at most, in perchlorates, where our DFT code's match a calculation with all the electrons."}, "notes": ["A Bader charge is not an oxidation state: in a salt it's usually smaller, and in an alloy it also counts how the atoms share the space.", "Our own script averages the atoms' charges, and gives any maximum of the density on a bond between two like atoms of a non-metal or metalloid to those atoms.", "Electrons between the atoms, as in an electride, count as an atom's unless the density has a maximum there.", "The values leave out spin–orbit coupling.", "The remaining notes are on the crystal's structure and ground state.", "r²SCAN puts grey tin, the reference for Sn, about 0.1 eV per atom too far below white tin, the metal (against the real difference in Mehl et al., arXiv:2010.07168). So a metal's formation energy can be about 0.1 eV too high for each Sn atom, as our fit to measured intermetallics also finds, with a wide scatter. That changes its energy above the hull only where elemental Sn is a competing phase."], "structure": {"cell": {"a": 7.165, "c": 6.554}, "sites": [["Ba", "2d", "1/3", "2/3", 0.1455], ["Sn", "6i", 0.1885, 0.8115, 0.6526], ["Bi", "1a", 0, 0, 0]], "relaxed_in": "r²SCAN", "starting_structure": "a calculated one from the Alexandria database"}, "values": {"mean_charges_e": {"Ba": 1.24, "Sn": -0.38, "Bi": -0.19}, "mean_basin_volumes_Å3": {"Ba": 29.9, "Sn": 32.7, "Bi": 35.7}}, "ground_state": {"method": "r²SCAN", "program": "our DFT code", "energy_above_hull_meV_per_atom": 84, "magnetic_order": "none"}, "run_times": {"this_property": ["Our DFT code, r²SCAN single point with Bader charges (9 atoms, 384 k-points): 33 s on 4 vCPUs (AMD EPYC)."]}}